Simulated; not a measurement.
{"formula": "Cs2CoI4", "space_group": "Pnma", "property": "orbital make-up of the electronic states", "method": {"name": "r²SCAN+U+rVV10 (U = 2.3 eV on Co), with Löwdin's projections of the states", "program": "our DFT code", "known_error": "In our tests on eleven compounds of Cr to Ni, VASP's U, which acts on other orbitals than our DFT code's, gave the d states 1 to 9 points more of the valence edge, in one made the lowest empty state another band's, and moved the d states' centre up by up to 0.4 eV and the anion's p down by up to 0.6 in the five where those were compared, while another choice of orbitals often changes a share by 10 to 60% of itself."}, "notes": ["Our DFT code projects the states on free atoms' orbitals, made orthogonal by Löwdin's method, and our own script averages over energy, so counts and shares are approximate.", "A shell's centre is the mean energy of the middle 80% of its filled states, over all its element's atoms, and its marks are the means around their 10% and 90% points. Its count includes its share of the bonds, so a formally empty shell has one too.", "Energies are from the valence-band top, and states are counted down to −12 eV, or −17 for Cs 5p and I 5p. A shell may have gaps between its marks, so its centre is a mean and needn't be a level. Weight in a distant band can pull a mark far out, and the centre too.", "The U lowers the filled states of the shell that it acts on and raises the empty ones, so these figures depend on its size.", "The shares of the highest filled and the lowest empty state are means over any states that are degenerate with them. Those within 0.3 eV can differ, since a flatter band nearby can outweigh that state.", "The rest of the states lies in shells that aren't named, such as most elements' outer s, or in no orbital, as between the atoms. Most metals' empty p shells aren't projected on, so their neighbours' counts and shares take in part of that weight.", "The empty d shell of Cs isn't projected on, so the other atoms' shares take in part of that weight.", "These states are calculated without spin–orbit coupling, which would split Cs 5p and I 5p.", "The remaining notes are on the crystal's structure and ground state.", "In our tests on five chlorides and bromides, the gap in r²SCAN with a U was up to 1.5 eV too narrow.", "With spin–orbit coupling a gap in r²SCAN+U+rVV10 is usually too narrow, so it needn't be nearer the real one than the gap without.", "r²SCAN+U+rVV10 can choose the wrong magnetic order, or give one to a crystal that really has none."], "caution": "The crystal's structure or ground state is in some doubt; see the notes after the results.", "values": {"filled_shells": {"Cs 5p": {"electrons_per_atom": 6.0, "centre_eV": -7.32, "lower_mark_eV": -7.5, "upper_mark_eV": -7.2}, "Co 3d": {"electrons_per_atom": 7.4, "centre_eV": -3.44, "lower_mark_eV": -4.7, "upper_mark_eV": -0.9}, "I 5p": {"electrons_per_atom": 5.6, "centre_eV": -1.1, "lower_mark_eV": -2.6, "upper_mark_eV": -0.2}}, "shares_within_0.3_eV_of_the_valence_band_top_percent": {"I 5p": 92, "Co 3d": 6, "the rest": 2}, "shares_within_0.3_eV_of_the_conduction_band_bottom_percent": {"Co 3d": 82, "I 5p": 12, "the rest": 6}, "shares_of_the_highest_filled_state_percent": {"I 5p": 92, "Co 3d": 7, "the rest": 1}, "shares_of_the_lowest_empty_state_percent": {"Co 3d": 82, "I 5p": 10, "the rest": 8}}, "structure": {"cell": {"a": 10.806, "b": 8.198, "c": 14.219}, "sites": [["Cs", "4c", 0.0242, 0.25, 0.1634], ["Cs", "4c", 0.3681, 0.25, 0.8989], ["Co", "4c", 0.2644, 0.25, 0.5774], ["I", "4c", 0.1859, 0.25, 0.4043], ["I", "4c", 0.5038, 0.25, 0.6051], ["I", "8d", 0.1702, 0.5079, 0.6541]], "relaxed_in": "r²SCAN+U+rVV10 (U = 2.3 eV on Co)", "starting_structure": "a calculated one from the Materials Project"}, "ground_state": {"method": "r²SCAN+U+rVV10", "program": "our DFT code", "energy_above_hull_meV_per_atom": 0, "magnetic_order": "antiferromagnetic"}, "notes_on_the_results": {"notes": ["The highest energy at which Cs 5p holds most of the states is −7.15 eV, and the next band begins 2.40 eV above that.", "The remaining notes are on the crystal's structure and ground state.", "The electrons with a U may settle in several states, and this is the lowest that a search found in this cell.", "The ground state's band edges weren't searched for again with spin–orbit coupling, so its gap with that may be too wide."]}, "run_times": {"this_property": ["Our DFT code, r²SCAN+U+rVV10 single point with density of states (56 atoms, 3×3×3 k-mesh, 80-point k-mesh for the density of states, spin-polarised): 31 min on 32 vCPUs (Intel Xeon)."]}}